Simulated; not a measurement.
{"formula": "RbReCl6", "space_group": "R-3", "property": "Bader charges", "method": {"name": "r²SCAN+rVV10, with Bader's analysis of the density", "program": "our DFT code", "known_error": "In our tests on over 100 crystals, our DFT code's and VASP's mean charges of an element differed by 0.01 e in the median, and by about 0.3 e at most, in perchlorates, where our DFT code's match a calculation with all the electrons."}, "notes": ["A Bader charge is not an oxidation state: in a salt it's usually smaller, and in an alloy it also counts how the atoms share the space.", "Our own script averages the atoms' charges, and gives any maximum of the density on a bond between two like atoms of a non-metal or metalloid to those atoms.", "Electrons between the atoms, as in an electride, count as an atom's unless the density has a maximum there.", "The values leave out spin–orbit coupling.", "The remaining notes are on the crystal's structure and ground state.", "Without a U, r²SCAN+rVV10 can turn an insulating oxide or halide with moments into a metal.", "The magnetic orders were compared without spin–orbit coupling, which is strong on Re, and can change which is lowest.", "r²SCAN+rVV10 can give a metal moments that are too large, or that the real one lacks, and can choose the wrong order."], "caution": "The crystal's structure or ground state is in some doubt; see the notes after the results.", "values": {"mean_charges_e": {"Rb": 0.89, "Re": 1.99, "Cl": -0.48}, "mean_basin_volumes_Å3": {"Rb": 27.0, "Re": 12.3, "Cl": 27.5}}, "structure": {"cell": {"a": 9.151, "c": 8.463}, "sites": [["Rb", "3a", 0, 0, 0], ["Re", "3b", 0, 0, 0.5], ["Cl", "18f", 0.0525, 0.2272, 0.659]], "relaxed_in": "r²SCAN+rVV10", "starting_structure": "a calculated one, made by putting other elements into a structure from the Materials Project or the Crystallography Open Database and relaxing it with the learned potential PET-OMat"}, "ground_state": {"method": "r²SCAN+rVV10", "program": "our DFT code", "energy_above_hull_meV_per_atom": 9, "magnetic_order": "ferromagnetic"}, "notes_on_the_results": {"notes": ["The remaining notes are on the crystal's structure and ground state.", "Another structure of this formula, one from Alexandria in space group C2/c, lies 8 meV per atom below the crystal.", "The Re ions lie on a symmetry axis and, by a rough count from the net moment, may have their d level partly filled. Uniform strains that split it led to no clearly lower state, but no run started from a Jahn–Teller distortion that alternates from ion to ion. So r²SCAN+rVV10 could have missed a gap that needs such a distortion, or an order of the orbitals or charges.", "Spin–orbit coupling takes the ground state's density of states at the Fermi level from 0.42 to 0.32 per eV per atom."]}, "run_times": {"this_property": ["Our DFT code, r²SCAN+rVV10 single point with Bader charges (8 atoms, 1,024 k-points, spin-polarised): 38 s on 16 vCPUs (Intel Xeon)."]}}